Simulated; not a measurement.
{"film": "amorphous In–Zn oxide (In:Zn = 2:1)", "defect": "an oxygen vacancy", "method": "Plane-wave PAW DFT in VASP 6.6.1, with the potentials In_d, Ga_d_GW, Zn, O and H, at 450 eV, in a periodic amorphous cell of about 72 metal atoms, made self-consistent at the one k-point (¼, ¼, ¼). Each run begins with a rough one in PBEsol, which in a charged cell gives a BRMIX warning, as it starts from neutral atoms. Every run is a single point at a structure that r²SCAN relaxed in our DFT code, in a cell that a learned potential had quenched. A defect's structure is a minimum from a search about one site. It needn't be the lowest there, nor its charge the stable one. The cell has one defect for about 100 O, and a uniform background cancels any charge. Its O are matched to the perfect film's by the least movement, which also names any vacant site, and a distance from the defect is from the nearest of that site and its H. The O K edge is the absorption of X-rays by one O's 1s electron, in the dipole approximation, as the mean of three polarisations. The cell is made self-consistent, without spin, with a whole 1s electron or half of one taken from that O and from the cell, in the meta-GGA r²SCAN or LAK. With that density held, the empty levels are found at four special k-points. A line's energy is its level, plus the cost in total energy of the whole hole in the same functional, plus one constant for each method, which puts crystalline ZnO's highest peak at 537.6 eV, the median of seven published spectra, which span 1.1 eV. Lines are Gaussians, 1 eV wide at half height, and there are no vibrations or excitations of a second electron. Everything is for 528 to 548 eV. The edge is where the cross-section first reaches 0.25 Mb, the mean energy is weighted by it, and a peak is a maximum that stands out by 3% of the highest. An initial-state shift is the depth of r²SCAN's 1s level with no hole, less the mean in the perfect cell. For that, the levels of the half of the atoms that lie furthest from the defect are aligned with the perfect cell's. The O is the hydroxyl's, or at a vacancy the one within 4 Å whose level the vacancy changes most, up or down. It's compared with the O at the same site of the perfect film. A film's spectrum would be the mean over all its O. In, Ga and Zn count as bonded to O within 2.65, 2.35 and 2.5 Å, and to H within 2.45, 2.2 and 2.25, and H to O within 1.3.", "film's_making": "The film is modelled by 8 cubic, periodic and stoichiometric cells of 168 atoms, with no surface and no hydrogen of their own. A learned potential cooled each from a melt, at 30 K/ps from 1,900 to 700 K, at no pressure. Most compositions were cooled more slowly, but those like this one then tend to crystallise. r²SCAN relaxed the cells to zero pressure, though a cube keeps a shear stress of about 1 GPa, and aged them: it put a vacancy (neutral, and +2) or a proton at each O, or a hydride beside each metal atom, relaxed, undid that and relaxed again, and kept any form that was over 0.04 eV lower with no O–O or metal–metal bond. A wider search can still find lower ones. A sputtered or ALD film isn't made so, and its structure may differ.", "known_errors": "At three sites in r²SCAN with a whole hole, a 3×3×3 mesh in place of the four k-points changed the cross-section by 1% on average, and moved the edge and peaks by at most 0.1 eV, though a faint peak can come or go. No larger cell was tried, and no second code has repeated a spectrum.", "lab_check": "Six measured peaks of crystalline β-Ga₂O₃, In₂O₃ and Mg(OH)₂ were compared with our nearest ones. On the scale that we had fixed beforehand, from the highest peaks of ZnO and MgO, r²SCAN's with a whole hole were 1.0 eV off on average, or 30% of the peaks' spacing, which misses our bar of 15%. That matched different peaks of MgO, so after seeing the spectra we set the scale here on ZnO alone. On it the miss is 0.5 eV (15%) with a whole hole in either functional, which is no fresh test. Half a hole does as well on the oxides, but gives no separate first peak in the hydroxide. The heights weren't checked, and we found no measured spectrum of a film like these or of a defect.", "series": "O K edges: oxygen vacancies in amorphous In–Zn oxide (In:Zn = 2:1)", "cell": {"name": "cell 1, site 108", "atoms_with_no_defect": "In48 Zn24 O96", "side_Å": 13.05, "film's_density_g/cm³": 6.48}, "charge": "0", "metals_about_the_vacant_site_in_the_perfect_film": "In2Zn2", "atoms_within_4_Å_of_the_defect_or_described_below,_by_their_numbers_in_this_cell,_xyz_in_Å": "the vacant site: 0.00 0.00 0.00; In 45: -0.09 -0.48 -1.61; Zn 66: -1.90 1.09 -0.38; O 93: 1.98 -0.60 -1.00; In 30: 1.97 1.35 -0.24; Zn 69: 0.16 -1.43 2.11; O 160: 1.06 2.22 1.34; O 97: -1.58 2.09 1.36; O 157: -1.54 -2.14 1.56; O 165: -1.29 -2.29 -1.59; O 88: 1.72 -2.23 1.42; O 150: -3.19 -0.29 0.41; Zn 51: -0.34 1.60 2.84; O 164: -1.10 2.83 -1.26; Zn 55: -2.61 -2.05 -0.21; Zn 65: -0.35 3.40 0.48; O 132: -0.36 -0.24 3.48; In 19: 3.42 -1.36 0.40; O 130: -0.20 -0.88 -3.74; O 92: 3.65 0.85 0.91; Zn 56: 0.27 2.85 -2.60; O 143: 2.04 3.00 -1.51", "about_this_form": ["In r²SCAN this form's highest filled level lies 0.3 to 0.7 eV under the conduction edge. "], "O": "atom 93", "is": "the most changed O within 4 Å", "neighbours_(and_how_many_O_each_metal_has)": "In at 2.09 Å (4 O), In at 2.15 Å (6 O), In at 2.16 Å (3 O)", "from_the_defect_Å": 2.3, "in_the_perfect_film": "In at 2.09 Å (5 O), In at 2.12 Å (5 O), In at 2.13 Å (6 O)", "moved_from_there_Å": 0.48, "initial-state_shift_in_r²SCAN_eV": 0.28, "of_which_the_change_from_the_perfect_film_eV": 0.38, "absorption_in_the_perfect_film": {"cross-section_in_Mb_at_every_0.5_eV_from_528_eV": {"r²SCAN, whole hole": "0.00 0.00 0.00 0.01 0.03 0.08 0.20 0.45 0.77 1.08 1.14 0.87 0.60 0.47 0.43 0.45 0.46 0.48 0.55 0.62 0.64 0.67 0.66 0.61 0.59 0.56 0.51 0.48 0.50 0.50 0.45 0.37 0.31 0.28 0.28 0.28 0.29 0.31 0.35 0.38 0.43", "r²SCAN, half a hole": "0.00 0.00 0.01 0.02 0.06 0.13 0.29 0.49 0.75 1.08 1.22 1.05 0.79 0.62 0.55 0.54 0.54 0.61 0.69 0.71 0.73 0.75 0.73 0.73 0.73 0.68 0.62 0.61 0.64 0.61 0.53 0.44 0.37 0.34 0.33 0.33 0.33 0.35 0.38 0.43 0.47", "LAK, whole hole": "0.00 0.00 0.00 0.01 0.03 0.08 0.21 0.45 0.75 1.04 1.09 0.84 0.59 0.46 0.44 0.46 0.46 0.46 0.54 0.61 0.62 0.64 0.63 0.58 0.56 0.54 0.49 0.46 0.47 0.48 0.44 0.37 0.31 0.27 0.27 0.28 0.30 0.32 0.35 0.39 0.43"}, "peaks_in_eV_(and_Mb)": {"r²SCAN, whole hole": "532.8 (1.17), 538.7 (0.68)", "r²SCAN, half a hole": "532.9 (1.22), 538.4 (0.75)", "LAK, whole hole": "532.8 (1.12), 538.7 (0.65)"}, "edge_eV": {"r²SCAN, whole hole": 531.12, "r²SCAN, half a hole": 530.89, "LAK, whole hole": 531.11}, "mean_energy_eV": {"r²SCAN, whole hole": 538.21, "r²SCAN, half a hole": 538.25, "LAK, whole hole": 538.23}}, "absorption_with_the_defect": {"cross-section_in_Mb_at_every_0.5_eV_from_528_eV": {"r²SCAN, whole hole": "0.00 0.00 0.00 0.01 0.06 0.22 0.47 0.61 0.67 0.86 1.09 0.96 0.65 0.56 0.53 0.48 0.48 0.53 0.59 0.55 0.44 0.40 0.39 0.40 0.44 0.49 0.52 0.48 0.43 0.39 0.36 0.35 0.36 0.38 0.39 0.36 0.35 0.36 0.41 0.45 0.46", "r²SCAN, half a hole": "0.00 0.00 0.01 0.06 0.15 0.35 0.57 0.69 0.80 0.98 1.14 1.01 0.88 0.82 0.67 0.60 0.64 0.74 0.73 0.60 0.51 0.46 0.46 0.49 0.56 0.61 0.59 0.55 0.49 0.44 0.41 0.41 0.43 0.43 0.41 0.39 0.38 0.43 0.46 0.47 0.50", "LAK, whole hole": "0.00 0.00 0.00 0.01 0.08 0.24 0.47 0.61 0.70 0.91 1.08 0.87 0.60 0.53 0.52 0.48 0.48 0.52 0.56 0.52 0.42 0.38 0.38 0.39 0.43 0.48 0.50 0.46 0.42 0.38 0.35 0.34 0.35 0.37 0.38 0.36 0.35 0.37 0.42 0.45 0.46"}, "peaks_in_eV_(and_Mb)": {"r²SCAN, whole hole": "533.1 (1.10), 537.1 (0.60), 540.9 (0.52), 544.8 (0.39)", "r²SCAN, half a hole": "533.0 (1.14), 536.7 (0.75), 540.6 (0.61)", "LAK, whole hole": "533.0 (1.08), 537.0 (0.56), 540.9 (0.50)"}, "edge_eV": {"r²SCAN, whole hole": 530.57, "r²SCAN, half a hole": 530.3, "LAK, whole hole": 530.52}, "mean_energy_eV": {"r²SCAN, whole hole": 538.12, "r²SCAN, half a hole": 537.93, "LAK, whole hole": 538.1}}, "change_from_the_perfect_film_eV": {"edge": {"r²SCAN, whole hole": -0.56, "r²SCAN, half a hole": -0.59, "LAK, whole hole": -0.59}, "mean energy": {"r²SCAN, whole hole": -0.08, "r²SCAN, half a hole": -0.32, "LAK, whole hole": -0.12}}, "run_times": ["r²SCAN ground state, with core levels and field gradients, in VASP, 2 runs (167 to 168 atoms): 677 to 703 s each on 16 vCPUs (AMD EPYC, Intel Xeon).", "r²SCAN single point with a core hole, and its absorption at that density, in VASP, 2 runs (167 to 168 atoms): 2,572 to 2,894 s each on 16 vCPUs (AMD EPYC).", "r²SCAN single point with half a core hole, and its absorption at that density, in VASP, 2 runs (167 to 168 atoms): 1,864 to 2,206 s each on 16 vCPUs (AMD EPYC, Intel Xeon).", "LAK single point with a core hole, and its absorption at that density, in VASP, 2 runs (167 to 168 atoms): 1,819 to 2,072 s each on 16 vCPUs (AMD EPYC, Intel Xeon).", "LAK ground state, with core levels and field gradients, in VASP, 2 runs (167 to 168 atoms): 855 to 1,324 s each on 16 vCPUs (AMD EPYC, Intel Xeon)."]}